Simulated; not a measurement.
{"material": "amorphous Si₄₅As₆Se₄₉", "nominal_atomic_percent": {"As": 6.0, "Se": 49.0, "Si": 45.0}, "how_its_cells_were_made": "A learned potential (a NEP) cooled 6 melts of about 100 atoms (starting temperature 1200 K) at 0.7 K/ps, under 0.3 GPa, and another, PET-MAD, annealed them. VASP, in r²SCAN+rVV10 without spin, then relaxed each glass's atoms and volume at 0 K. The melts were cooled under a load, which was chosen to bring six trial glasses near their measured densities. So fast a quench leaves more disorder than a real glass has, and the composition may really crystallise or unmix.", "cell": "Number 3 of 6. One cell's values scatter about the glass's.", "atoms_in_the_cell": {"As": 6, "Se": 49, "Si": 45}, "structure": {"method": "A learned potential's quench, last relaxed in r²SCAN+rVV10 by our DFT code.", "cubic_cell_side_angstrom": 14.18, "positions_angstrom": {"As": [[13.88, 5.98, 12.1], [13.25, 9.24, 9.64], [11.4, 1.43, 3.55], [8.32, 11.2, 3.12], [5.14, 6.93, 4.94], [10.53, 2.36, 7.94]], "Se": [[7.94, 5.14, 7.05], [10.61, 12.7, 8.82], [6.03, 12.57, 5.61], [5.36, 4.41, 2.5], [3.44, 10.01, 6.28], [0.39, 12.86, 5.5], [7.41, 4.99, 11.87], [9.99, 9.13, 8.08], [13.86, 10.69, 2.45], [4.73, 10.75, 2.71], [2.21, 5.61, 8.61], [8.47, 0.95, 10.86], [5.33, 3.23, 5.75], [7.22, 2.04, 13.96], [5.08, 2.99, 9.15], [1.13, 1.48, 12.61], [10.75, 6.76, 10.96], [7.33, 7.87, 1.95], [11.48, 11.13, 5.52], [7.62, 0.17, 7.83], [13.49, 9.33, 13.42], [5.17, 6.68, 10.28], [13.67, 3.78, 2.25], [10.04, 0.32, 0.16], [2.34, 4.17, 4.29], [1.64, 2.12, 7.48], [4.26, 1.4, 0.61], [2.54, 8.62, 1.31], [10.72, 3.55, 12.67], [7.84, 0.88, 3.07], [11.0, 9.16, 1.88], [2.4, 8.76, 11.28], [10.78, 11.78, 12.58], [13.33, 3.85, 9.34], [13.16, 4.83, 6.02], [4.95, 7.22, 13.69], [8.45, 8.81, 13.05], [4.5, 0.26, 11.41], [13.36, 13.88, 0.85], [7.68, 11.1, 10.48], [9.07, 7.81, 5.0], [13.87, 11.5, 10.3], [3.37, 0.47, 4.14], [12.25, 0.62, 10.99], [12.34, 1.14, 6.91], [2.41, 12.46, 14.02], [6.32, 8.98, 8.0], [10.82, 5.48, 2.38], [0.13, 7.15, 3.47]], "Si": [[10.89, 8.93, 10.18], [9.23, 1.79, 12.82], [5.68, 5.34, 6.67], [13.68, 2.91, 7.28], [9.94, 7.07, 13.12], [9.05, 8.96, 3.02], [2.23, 3.13, 11.45], [11.89, 12.55, 10.72], [11.71, 13.41, 2.49], [7.58, 4.49, 3.29], [10.38, 0.66, 9.63], [3.51, 6.84, 11.89], [7.32, 6.72, 3.96], [1.75, 3.35, 2.19], [12.93, 12.16, 4.06], [1.2, 6.79, 1.37], [9.12, 4.12, 1.52], [9.67, 1.79, 1.93], [9.5, 10.19, 11.56], [3.05, 0.31, 13.19], [0.22, 4.84, 4.14], [2.48, 4.92, 0.62], [6.34, 10.71, 4.32], [2.98, 10.74, 4.18], [8.07, 10.43, 8.33], [9.55, 0.35, 4.54], [5.92, 3.63, 12.93], [8.85, 1.53, 6.42], [2.56, 1.17, 2.12], [13.52, 7.14, 14.17], [4.81, 5.03, 0.34], [1.43, 3.55, 9.27], [1.27, 13.46, 1.61], [4.49, 2.58, 11.33], [9.52, 12.19, 4.95], [1.91, 5.19, 12.53], [11.33, 7.12, 0.85], [1.39, 9.39, 3.12], [9.04, 4.93, 13.46], [7.99, 12.29, 6.78], [4.46, 5.19, 8.74], [1.97, 12.84, 3.83], [5.55, 9.08, 5.85], [7.62, 3.41, 5.49], [0.16, 8.28, 11.58]]}}, "density": {"method": "The volume that VASP's r²SCAN+rVV10 gave after the learned potential's quench.", "known_error": "It was about 4% under the measured density in 32 chalcogenide glasses and films.", "g_per_cm3": 3.25}, "thermal_conductivity": {"method": "Calculated by the harmonic theory of Allen and Feldman, in r²SCAN+rVV10 without spin, by our plane-wave PAW DFT code. That relaxed the cell's atoms again at its volume, to 0.003 eV/Å, and found its force constants by perturbation theory, at 300 eV and Γ. They were interpolated to 4×4×4 wavevectors, with the long-ranged forces of the Born charges. A mode's diffusivity sums its couplings to the others by the heat flux, and we gave that sum's delta function a Gaussian's standard deviation of 0.58 meV, which is four spacings of the lower half of the modes. The modes have Bose–Einstein statistics, and the structure is frozen at every temperature. Anharmonicity, the long free paths of sound waves, any electrons' heat and a film's interfaces are left out.", "known_error": "It usually reads low, and it failed its check on changes. For about 35 chalcogenide glasses and films at room temperature, it gave a median of about 0.75 of the measured value, and 0.6 to 1.15 for eight in ten. Most bulk selenides read about 0.7, as did Ge₂Sb₂Te₅, the best-measured film, while one laboratory's films and two Te-rich glasses mostly read high. It followed the changes among bulk Ge–Ga–Se glasses, but among like tellurides it did worse than assuming none. Other temperatures are unchecked, and many such glasses soften or crystallise below 600 K.", "at_300_k_w_per_m_k": 0.195, "along_x_y_and_z_at_300_k_w_per_m_k": [0.188, 0.195, 0.203], "by_temperature_w_per_m_k": {"100 K": 0.153, "150 K": 0.173, "200 K": 0.184, "250 K": 0.191, "300 K": 0.195, "400 K": 0.2, "500 K": 0.203, "600 K": 0.204}}, "dielectric_response": {"method": "Perturbation theory in r²SCAN+rVV10 by our DFT code, on one shifted k-point, with the ions' part from the harmonic modes at Γ. One soft mode can dominate that part in a cell.", "known_error": "These weren't checked against measurements, and defect levels in a quenched cell's gap can inflate them. In 99 chalcogenide cells the electronic constant was a median 6% above that of a method in VASP, and the static one 9%.", "electronic_dielectric_constant": 6.47, "static_dielectric_constant": 8.28, "mean_born_charges_e": {"As": -0.6, "Se": -1.31, "Si": 1.51}}, "run_times": ["r²SCAN+rVV10 relaxation, perturbation theory with a field and Allen–Feldman sums in our DFT code (100 atoms): 722 s on 16 vCPUs (AMD EPYC)."]}